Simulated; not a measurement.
{"formula": "RuPd2Pt8", "space_group": "C2/m", "property": "magnetic moments under pressure", "method": {"name": "r²SCAN, from cells of slightly less and more volume with the shape and atoms relaxed, at 0 K", "program": "dft", "known_error": "In our tests of r²SCAN on three strongly magnetic metals, the net moment's fall with pressure was within 12% of the measured one in two of them, but three times too small in YFe₂, and in 29 crystals whose d ln m/d ln V was 1 or more, another meta-GGA found no magnetic order in half, and typically differed by a factor of two in the rest."}, "notes": ["The values leave out spin–orbit coupling.", "The remaining notes are on the crystal's structure and ground state.", "The magnetic orders were compared without spin–orbit coupling, which is strong on Ru, and can change which is lowest.", "r²SCAN can give a metal moments that are too large, or that the real one lacks, and can choose the wrong order."], "values": {"log_moment_slope_with_log_volume": 4.94, "hydrostatic_bulk_modulus_GPa": 236}, "structure": {"cell": {"a": 14.176, "b": 3.919, "c": 6.217, "beta": 105.24}, "sites": [["Ru", "2a", 0, 0, 0], ["Pd", "4i", 0.2746, 0, 0.3668], ["Pt", "4i", 0.0899, 0, 0.4451], ["Pt", "4i", 0.1807, 0, 0.9099], ["Pt", "4i", 0.3657, 0, 0.824], ["Pt", "4i", 0.4549, 0, 0.2713]], "relaxed_in": "r²SCAN", "starting_structure": "a calculated one from the Alexandria database"}, "ground_state": {"method": "r²SCAN", "program": "dft", "energy_above_hull_meV_per_atom": 11, "magnetic_order": "ferromagnetic"}, "notes_on_the_results": {"notes": ["With 2% less and more volume (steps of 0.02 in ln V), and the shape and atoms relaxed, in the same magnetic order, the pressure changes by +4.97 and −4.47 GPa, which is a bulk modulus of 236 GPa. Each 1% of volume changes a by 0.33%, b by 0.33% and c by 0.33%, and the angles too.", "The integral of the spin density's size, which is 0.50 μB per atom, changes by −10.70% when squeezed and by +9.04% when stretched, so d ln m/d ln V is 4.94. The net moment changes by −0.536 and +0.451 μB per formula unit."]}, "run_times": {"this_property": ["r²SCAN relaxation in a fixed cell, 9 runs (11 atoms, 600 k-points, spin-polarised): from 21 s (1 step) to 2.7 min (3 steps) on 16 vCPUs, summing to 12 min."]}}